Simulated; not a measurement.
{"formula": "ScRh6Ga5", "space_group": "Cmmm", "property": "Bader charges", "method": {"name": "r²SCAN, with Bader's analysis of the density", "program": "our DFT code", "known_error": "In our tests on over 100 crystals, our DFT code's and VASP's mean charges of an element differed by 0.01 e in the median, and by about 0.3 e at most, in perchlorates, where our DFT code's match a calculation with all the electrons."}, "notes": ["Sites are numbered by element in the order of the structure's list, and are given only where an element's atoms differ by 0.05 e or more.", "A Bader charge is not an oxidation state: in a salt it's usually smaller, and in an alloy it also counts how the atoms share the space.", "Our own script averages the atoms' charges, and gives any maximum of the density on a bond between two like atoms of a non-metal or metalloid to those atoms.", "Electrons between the atoms, as in an electride, count as an atom's unless the density has a maximum there."], "values": {"mean_charges_e": {"Sc": 1.57, "Rh": -0.75, "Ga": 0.58}, "charges_of_unlike_sites_e": {"Rh1": -0.81, "Rh2": -0.71, "Ga1": 0.56, "Ga2": 0.52, "Ga3": 0.66}, "mean_basin_volumes_Å3": {"Sc": 9.1, "Rh": 16.9, "Ga": 11.3}}, "structure": {"cell": {"a": 4.285, "b": 12.842, "c": 6.076}, "sites": [["Sc", "2a", 0, 0, 0], ["Rh", "4l", 0, 0.5, 0.2618], ["Rh", "8n", 0, 0.1709, 0.254], ["Ga", "2d", 0, 0, 0.5], ["Ga", "4i", 0, 0.3361, 0], ["Ga", "4j", 0, 0.3347, 0.5]], "relaxed_in": "r²SCAN", "starting_structure": "a calculated one from the Alexandria database"}, "ground_state": {"method": "r²SCAN", "program": "our DFT code", "energy_above_hull_meV_per_atom": 0, "magnetic_order": "none"}, "run_times": {"this_property": ["Our DFT code, r²SCAN single point with Bader charges (12 atoms, 540 k-points): 40 s on 4 vCPUs (AMD EPYC)."]}}